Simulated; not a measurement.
{"property": "core-level binding energies and their shifts (XPS)", "surface": "amorphous Si₃N₄ with 4.3 F and 4.3 NH per nm²", "species": "ZrCl4 (zirconium tetrachloride), adsorbed whole. Its Zr is bonded to 1 N of the surface. It accepts 1 hydrogen bond.", "structure_from": "r²SCAN+rVV10 in our DFT code relaxed it, after a search with a learned potential. It's the lowest structure found in which the adsorbate stays whole, and its reactions, which may lead lower, weren't searched for. In that functional it lies at -0.97 eV from the clean slab and the free adsorbate.", "series": ["Core levels after adsorption of the compounds MCl4 on amorphous Si₃N₄ with 4.3 F and 4.3 NH per nm², changing the central atom M"], "slab": "The slab was cut from a glass that learned NEP potentials quenched from the melt, and that r²SCAN+rVV10 relaxed to zero stress. Its lower part is held, and the cut bonds there are capped with H. The learned PET-MAD-S 1.6 annealed both the glass and the slab's top, and r²SCAN+rVV10 then chose among several forms. Here its cell has 31 Si, 41 N, 18 H, 5 F, Zr and 4 Cl in all, on 1.16 nm², which makes 0.86 of the added species per nm². This is one patch of 1.2 nm² of one glass, whose sites differ from each other and from other patches'. Its top has tetrahedra that share an edge, which may be unusually reactive. The clean face is metastable, as a rearranged form of a slab of 95 atoms lies about 1.7 eV lower in r²SCAN+rVV10.", "definition": "A binding energy is the energy that takes one electron out of that atom's core shell, with the other electrons relaxed and the nuclei held, as in the main line of an X-ray photoelectron spectrum (XPS). It counts from the clean face's vacuum level, with the substrate's own lines held where they are on the clean face, as spectra are aligned in practice. A measured spectrum counts from the sample's Fermi level, and so lies several eV lower, so it's the distances between the lines here, the substrate's included, that compare with one. A shift is this line less the other, so that a positive one is a higher binding energy. Its initial-state part is the change in the depth of the shell's Kohn–Sham level without a hole, and its final-state part is the rest, which is negative where the hole is better screened. Satellites, multiplets and vibrations are left out.", "method": "Plane-wave PAW DFT in VASP 6.6.1, in r²SCAN, HSE06 and PBEsol, all on that one structure, with a cutoff of 450 eV, real-space projectors, Gaussian smearing of 0.05 eV, the Γ point, and the Coulomb kernel cut off across the vacuum. The PAW files are Si_GW, N_GW, H, F, Zr_sv and Cl_GW. Each energy is the difference of two self-consistent total energies, with and without the hole (ΔSCF). The hole is spherical and has no spin, and the rest of the core is frozen. The runs have no spin. The electron leaves the slab. Our own classical correction turns the thin slab, with a hole in every cell, into a thick solid with one hole. It treats the hole as a charge in a layered dielectric (after Komsa and Pasquarello, Phys. Rev. Lett. 110, 095505, 2013), whose permittivity is the slab's own answer to a field in r²SCAN. With a hole the bands' fillings are held, with few or no empty bands, so VASP's warnings of too few bands and of their order are expected. The energy is minimised until a step gains under 3 meV, or for at most 16 steps (twice, if those still gain over 30), in PBEsol from the ground state's orbitals, and then in each other functional from the last one's. That aims at the state which grows out of the ground state, though where the hole pulls an empty level down, electrons can drift into it. Charges are Bader's, from critic2, and count the hole's own. They're only a rough guide to a shift, since a hole makes its atom's basin swell, and the border between two atoms of one element moves easily. So a species' gain of Bader electrons overstates what the hole draws from the slab, most of all where its atom is bonded to the surface. A bond here is a distance within about 0.4 Å of the sum of two covalent radii.", "scale": "The calculation gives only differences, so each functional is made to match one measured line of each element, which no shift depends on: Zr 3d5/2 at 178.8 eV from the Fermi level in zirconium (as given by the X-Ray Data Booklet), with HSE06 made to match r²SCAN on ZrCl4 gas instead; Cl 2p3/2 at 207.39 eV in HCl gas (as given by Beach, 1985); N 1s at 405.52 eV in NH3 gas (as given by Jana and Herbert, 2023); Si 2p3/2 at 107.1 eV in SiH4 gas (our estimate from the 107.3 eV that Ozaki et al., 2016 give for Si 2p, which we take for the doublet's centre). ", "known_errors": "Our lab check was on OH, water and small molecules on oxides, half of them on TiO₂. r²SCAN missed 14 measured shifts between two lines of one element in one sample by 0.30 eV on average, or 11% of their mean size (HSE06 by 0.31 eV and PBEsol by 0.29 eV), and by 1.1 at most, and had the right sign in 14 of the 14 of 0.2 eV or more. It missed 4 distances between lines of unlike elements by 0.34 eV on average, or 0.16% (HSE06 by 0.26 eV and PBEsol by 0.53 eV), and by 0.5 at most. That met our own marks. It had no case like this one, with such a species on this sort of substrate, so these values' errors may be larger. A transition metal's own line in a compound is less sure: r²SCAN missed 6 measured shifts of Ti, Cr, Fe and Co between gases by 0.45 eV on average, or 18% (HSE06 by 0.30 eV). The scale of Zr is set in a metallic crystal, and carries over to other materials less well. On such scales r²SCAN's binding energies of gases were off from measurements by -0.1 to +0.1 eV for Sn, -1.2 to -0.3 eV for Ti, -1.1 to -0.3 eV for Cr, +0.3 to +0.4 eV for Fe and +0.2 to +0.9 eV for Co (at most 0.3%), and no other element was tested. A distance between such a line and another element's has that error too, and shifts between like compounds should be surer. On the molecules by which we chose the PAW files, r²SCAN's shifts differed on average from those of all-electron PySCF, whose whole core relaxes, by 0.05 eV for Zr (2%; 4 molecules; 0.05 eV in the final-state part alone), 0.09 eV for Cl (3%; 7 molecules; 0.03 eV in the final-state part alone), 0.04 eV for N (1%; 8 molecules; 0.02 eV in the final-state part alone) and 0.18 eV for Si (7%; 6 molecules; 0.11 eV in the final-state part alone). In tests on a few insulators and semiconductors, a line moved by 0.03 eV on average and 0.16 at most with the holes twice as far apart, at the same coverage (21 holes, in PBEsol); by 0.03 eV on average and 0.10 at most with a thicker slab (9 holes, in PBEsol); by 0.01 eV on average and 0.08 at most with a finer k-mesh (15 holes, in PBEsol); by 0.03 eV on average and 0.13 at most with a cutoff of 600 eV and exact projectors (9 holes, in r²SCAN). Between our thin slabs of one compound, the distance of the substrate's own lines from each other varies by up to about 0.4 eV (0.7 in SrTiO₃). No shift of a surface species from a free molecule was checked against measurements, and such a one also has the error of the face's vacuum level. The lines are for this coverage, and include the field of the species in the other cells. In three PBEsol tests outside metals, a quarter of the coverage moved a line by 0.14 to 0.37 eV, or 14 to 27% of the species' change to the vacuum level. A line also depends on its structure: bonds 0.02 Å shorter moved one molecule's Hf 4f by 0.22 eV.", "substrate": {"about": "Its own lines are of a hole on one atom near the clean slab's middle, which is only 5 Å under its outermost atoms, moved by their initial-state shifts to the mean of that element's atoms there.", "binding_energy_eV": {"Si 2p3/2": {"r²SCAN": 107.01, "HSE06": 107.09, "PBEsol": 106.86}, "N 1s": {"r²SCAN": 402.81, "HSE06": 402.91, "PBEsol": 402.93}}, "standard_deviation_of_those_atoms'_levels_in_r²SCAN_eV": {"Si": 0.25, "N": 0.38}, "electronic_permittivity_in_the_slab's_middle_in_r²SCAN": 4.1, "change_of_the_vacuum_level_from_the_clean_face's_in_r²SCAN_eV": 1.16}, "lines": [{"line": "Zr 3d5/2", "atom": "Zr1", "which_is": "Zr in ZrCl4, bonded to 4 Cl, and to N of the surface", "atoms_like_it_with_itself": 1, "bond_lengths_ang": {"Cl": [2.34, 2.36, 2.37, 2.37], "surface N": [2.42]}, "height_over_the_clean_face's_outermost_heavy_atom_ang": 1.6, "binding_energy_eV": {"r²SCAN": 187.44, "HSE06": 187.45, "PBEsol": 187.01}, "shifts": [{"from": "free ZrCl4's Zr bonded to 4 Cl", "eV": {"r²SCAN": -1.91, "HSE06": -1.9, "PBEsol": -1.94}, "initial-state_part_in_r²SCAN_eV": -0.84, "final-state_part_in_r²SCAN_eV": -1.07}], "in_r²SCAN": {"bader_charge_without_and_with_the_hole_e": [2.38, 2.3], "species'_gain_of_bader_electrons_with_the_hole": 0.18, "correction_for_the_hole's_images_already_included_eV": 2.85}}, {"line": "Cl 2p3/2", "atom": "Cl2", "which_is": "Cl in ZrCl4, bonded to Zr", "atoms_like_it_with_itself": 4, "bond_lengths_ang": {"Zr": [2.37]}, "height_over_the_clean_face's_outermost_heavy_atom_ang": 1.8, "binding_energy_eV": {"r²SCAN": 203.88, "HSE06": 203.89, "PBEsol": 203.87}, "shifts": [{"from": "free ZrCl4's Cl bonded to Zr", "eV": {"r²SCAN": -2.12, "HSE06": -2.14, "PBEsol": -2.14}, "initial-state_part_in_r²SCAN_eV": -1.17, "final-state_part_in_r²SCAN_eV": -0.95}], "in_r²SCAN": {"bader_charge_without_and_with_the_hole_e": [-0.62, 0.08], "species'_gain_of_bader_electrons_with_the_hole": 0.09, "range_of_the_like_atoms'_initial-state_shifts_from_this_one_eV": [-0.27, 0.23], "correction_for_the_hole's_images_already_included_eV": 2.87}}, {"line": "N 1s", "atom": "N3", "which_is": "surface N bonded to H and 2 Si, and to Zr of the species", "atoms_like_it_with_itself": 1, "bond_lengths_ang": {"H": [1.02], "Si": [1.79, 1.8], "species Zr": [2.42]}, "height_over_the_clean_face's_outermost_heavy_atom_ang": -0.8, "binding_energy_eV": {"r²SCAN": 403.4, "HSE06": 403.51, "PBEsol": 403.44}, "shifts": [{"from": "the substrate's own line", "eV": {"r²SCAN": 0.58, "HSE06": 0.6, "PBEsol": 0.5}, "initial-state_part_in_r²SCAN_eV": 0.49, "final-state_part_in_r²SCAN_eV": 0.09}], "in_r²SCAN": {"bader_charge_without_and_with_the_hole_e": [-1.95, -1.58], "correction_for_the_hole's_images_already_included_eV": 2.54}}], "agreement_of_the_functionals": {"shifts_whose_sign_they_agree_on": 3, "shifts_whose_sign_they_disagree_on": 0, "their_mean_span": "0.05 eV, or 3% of the shifts' mean size"}, "clean_face's_top_atoms'_binding_energies_in_r²SCAN_eV": ["N bonded to H and 2 Si, 1.8 Å deep: 403.38", "N bonded to 3 Si, 3.1 Å deep: 402.11", "N bonded to 3 Si, 2.1 Å deep: 403.18"], "structure": {"about": "In Å, with z along the outward normal. The atoms with lines are numbered, and the rest of the species and the slab's nearest atoms follow.", "cell_ang": [[10.728, 0.0, 0.0], [0.593, 10.854, 0.0], [0.0, 0.0, 23.0]], "atoms": ["Zr1 0.00 0.00 0.00", "Cl2 2.36 -0.05 0.20", "N3 0.62 -0.32 -2.32", "Cl -0.48 0.16 2.28", "Cl -1.16 1.93 -0.72", "Cl -1.17 -2.02 -0.44", "H 0.91 -1.28 -2.10", "Si 1.85 0.45 -3.36", "Si -0.40 -0.36 -3.80", "H -2.84 2.01 -2.42", "N 0.63 0.80 -4.53", "N 0.07 -1.85 -4.50", "N 2.72 -0.91 -4.09", "H -2.31 -3.43 -2.84", "N 2.60 1.94 -2.90", "F 1.12 3.81 -1.56", "N -2.07 -0.05 -3.83", "N -3.11 2.30 -3.34", "Si 1.66 -1.84 -5.13", "F -4.02 -1.35 -2.39", "F -2.06 -5.85 -2.49", "N -2.34 -2.89 -3.70"]}, "run_times": ["the ground state of a slab in VASP, in PBEsol and then r²SCAN and then HSE06, with its answer to a field (100 atoms): 567 s on 16 vCPUs (Intel Xeon).", "a core hole of a slab in VASP, in PBEsol and then r²SCAN and then HSE06, 3 runs (100 atoms): 330 to 418 s each on 16 vCPUs (AMD EPYC, Intel Xeon)."]}